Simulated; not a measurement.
{"formula": "Ra2Cu2O3", "space_group": "C2/m", "property": "relaxed structure and formation energy", "method": {"name": "r²SCAN", "program": "dft", "known_error": "On oxides and halides in our tests, it missed measured formation enthalpies by 0.07 eV per atom and volumes by 1% on average."}, "notes": ["A learned potential took the relaxation's first steps, and DFT finished it. No distortion of lower symmetry was looked for, except any that an order of spins or orbitals brings, so the crystal may be unstable against one.", "The values with spin–orbit coupling rest on a further run, with no atom moved. All the others leave it out.", "The hull is built from a list of measured and predicted phases of these elements, in the same method. Most of those were relaxed by a learned potential and then loosely by DFT, which in a few left the potential's cell as it was.", "In our tests the cohesive energies of 22 transition metals missed by 0.4 eV per atom on average, and a compound carries its elements' errors in proportion.", "A label such as O1 counts that element's sites, in the structure's order.", "The formation energy is relative to bcc Ra, fcc Cu and O₂ molecules.", "Our list of phases has no other structure of this formula, so none was compared.", "Nearly all the compounds of Ra from which the hull is built are copies of like elements' compounds, so a missing competing phase is likelier than usual.", "r²SCAN binds monovalent Cu in oxides too weakly against divalent Cu and the metal, by about 0.1 eV for each Cu atom in our test against measurement. So it makes Cu₂O unstable against CuO and Cu, though the real one is stable.", "Radium has no stable isotope, so this crystal is radioactive.", "r²SCAN puts Cu's and Ag's filled d levels too high, so such a compound's gap is typically 0.8 to 1.5 eV too narrow, and can close."], "values": {"formation_energy_eV_per_atom": -1.732, "energy_above_hull_meV_per_atom": 3, "cohesive_energy_eV_per_atom": 4.48, "band_gap_eV": 1.8, "gap_is_direct": false, "least_direct_gap_eV": 2.01, "density_g_per_cm3": 6.56, "volume_Å3_per_atom": 22.67, "magnetic_order": "none", "formation_energy_with_spin_orbit_eV_per_atom": -1.735, "band_gap_with_spin_orbit_eV": 1.77, "least_direct_gap_with_spin_orbit_eV": 2.0, "dimensions_of_bonding": 3, "is_polar": false, "nearest_neighbours_Å": {"Cu–O": 1.76, "Ra–O": 2.63}, "neighbours": {"Ra": "5 O (1 at 2.63, 2 at 2.69 and 2 at 3.05 Å)", "Cu": "2 O at 1.76 and 1.81 Å (178° apart)", "O1": "2 Cu at 1.81 Å (180° apart) and 4 Ra at 3.05 Å", "O2": "1 Cu at 1.76 Å and 3 Ra (1 at 2.63 and 2 at 2.69 Å)"}, "shortest_distances_of_other_pairs_Å": {"Ra–Cu": 3.5, "Cu–Cu": 3.6}, "lowest_mixture_of_other_formulas": [{"formula": "RaCu2O2", "space_group": "I4_1/amd", "share_of_atoms": 0.714, "formation_energy_eV_per_atom": -1.419, "structure_is_by_analogy": true}, {"formula": "RaO", "space_group": "Fm-3m", "share_of_atoms": 0.286, "formation_energy_eV_per_atom": -2.527, "structure_is_by_analogy": true}], "energy_above_that_mixture_meV_per_atom": 3}, "structure": {"cell": {"a": 13.588, "b": 4.211, "c": 5.659, "beta": 101.41}, "sites": [["Ra", "4i", 0.3664, 0, 0.7078], ["Cu", "4i", 0.0839, 0, 0.7887], ["O", "2a", 0, 0, 0], ["O", "4i", 0.1693, 0, 0.5922]], "relaxed_in": "r²SCAN", "before_relaxation": {"source": "a guess, made by putting other elements into another crystal's structure, with its cell estimated from like compounds, by learned potentials and a fit to DFT's volumes", "space_group": "C2/m", "cell": {"a": 13.526, "b": 4.292, "c": 5.551, "beta": 98.47}, "sites": [["Ra", "4i", 0.36, 0, 0.7302], ["Cu", "4i", 0.0795, 0, 0.7662], ["O", "2a", 0, 0, 0], ["O", "4i", 0.1661, 0, 0.555]]}}, "notes_on_the_results": {"notes": ["Through its 5 O, Ra shares edges with 5 Ra, and corners with 2 Ra (Ra–O–Ra 180°). That count leaves out Cu.", "The relaxed crystal is itself among the listed phases, one built by analogy with a form of Ba₂Cu₂O₃.", "No moments survive from a start with parallel spins.", "The band gap is indirect, from the zone-boundary point k = (0.5, 0.5, 0) to Γ. The least direct gap lies at Γ. Here k is in the reciprocal axes of the conventional cell."]}, "run_times": {"relaxation_and_ground_state": ["The learned potential PET-MAD, first guess at the structure, which DFT may not use (7 atoms): 10 s on 4 vCPUs (AMD EPYC).", "r²SCAN single point, 3 runs (7 atoms): from 9 s (48 k-points) to 28 s (270 k-points) on 4 vCPUs (Intel Xeon), summing to 62 s.", "r²SCAN relaxation, 2 runs (7 atoms): 21 s (72 k-points, 2 steps) and 78 s (64 k-points, 11 steps) on 4 vCPUs (Intel Xeon).", "r²SCAN single point with band energies, 2 runs (7 atoms, 72 k-points): 11 s (bands at 35 k-points) and 28 s (bands at 133 k-points) on 4 vCPUs (Intel Xeon).", "r²SCAN+SOC single point with band energies (7 atoms, 48 k-points, bands at 10 k-points): 55 s on 4 vCPUs (Intel Xeon).", "Together these used 18 vCPU-minutes."]}}